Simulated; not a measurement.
{"material": "amorphous Si₇₁Zn₂₉ oxide", "family": "silicate glasses and oxynitrides", "design": {"base": "Si", "second": "Zn", "second_percent": 29, "third": null, "third_percent": 0, "fourth": null, "fourth_percent": 0, "nitrogen": 0}, "nominal_atomic_percent": {"O": 63.1, "Si": 26.2, "Zn": 10.7}, "method": "One cell of this glass, which learned potentials quenched from the melt and DFT then relaxed. One cell's values scatter about the glass's. Springs kept the hot anions from pairing. So fast a quench leaves more disorder than a real glass has, and the composition may really crystallise or unmix. VASP then calculated the cells in r²SCAN+rVV10 at one k-point, without spin. A cell counts as relaxed if no force is over 0.15 eV/Å. A learned potential proposes how the ions follow a strain or a field, and directions in which it slides are pinned. That can leave one cell's modulus a fifth too high. The moduli are Voigt's averages, an upper bound. Neighbours are counted within 1.32 times the cation's usual distance to its three nearest anions, and their means are over the cations. The mean bond length averages each kind of bond's median. The formation energy is from the elements' crystals and molecules, whose runs had their own cutoff and k-meshes, with no correction. The electrons' responses are plain r²SCAN's. The spectrum is of independent electrons on a finer mesh, with the empty bands raised by HSE06's shift. Tauc's line is fitted where α is 30,000 to 200,000 per cm, and no gap is given where it ends well below the cells' lowest transitions. The index is at 633 nm, from ε∞ in a finite field, with that spectrum's dispersion.", "check_against_measurements": {"summary": "Against measurements on dense films and bulk glasses of oxides and oxynitrides, this method's mean error, and its root-mean-square error in a change, were: density 1% low and 5% (45 cases); Young's modulus 18% low and 21% (29 cases); index 1% high and 3% (34 cases); dielectric constant κ 3% low and 37% (76 cases); Tauc gap 13% low and 23% (31 cases, and 1 with no value). Over amorphous materials of all sorts, they were 1% high and 2% for 50 bond lengths, and 1% high and 13% for 53 coordination numbers. No formation energy or thermal conductivity was compared.", "properties": {"density": {"bar": "met", "least_change_taken_as_resolved": "12%"}, "Young's modulus": {"bar": "missed, with an error in a change of 21% (23% among films), against a bar of 11% and 64% for predicting no change", "least_change_taken_as_resolved": "26%"}, "refractive index": {"bar": "missed, with an error in a change of 4.1% among films, against a bar of 3.5% and 19% for predicting no change", "least_change_taken_as_resolved": "7%"}, "dielectric constant κ": {"bar": "missed, with an error in a change of 37% (45% among films), against a bar of 15% and 90% for predicting no change", "least_change_taken_as_resolved": "57%"}, "Tauc gap": {"bar": "missed, with an error in a change of 23%, against a bar of 9% and 39% for predicting no change", "least_change_taken_as_resolved": "26%"}, "mean bond length": {"bar": "missed, with an error in a change of 2.7% among films, against a bar of 2% and 22% for predicting no change", "least_change_taken_as_resolved": "4%"}, "mean coordination number": {"bar": "missed, with an error in a change of 13% (15% among films), against a bar of 10% and 69% for predicting no change", "least_change_taken_as_resolved": "17%"}}}, "atoms_in_the_cell": {"O": 63, "Si": 26, "Zn": 11}, "density_g_per_cm3": 3.104, "youngs_modulus_gpa": 89.835, "mean_coordination": 4.054, "mean_bond_length_angstrom": 1.735, "formation_energy_ev_per_atom": -2.642, "bulk_modulus_gpa": 56.966, "shear_modulus_gpa": 36.307, "failures": [], "structure_from_the_learned_potential": {"cubic_cell_side_angstrom": 10.99, "positions_angstrom": {"O": [[7.803, 8.998, 7.289], [0.265, 4.343, 7.158], [8.153, 0.406, 9.501], [6.848, 2.76, 9.542], [2.918, 5.006, 5.414], [7.955, 10.698, 2.866], [5.612, 1.804, 3.06], [6.384, 1.076, 0.526], [7.769, 0.417, 5.349], [7.062, 4.316, 4.078], [0.306, 0.788, 10.011], [6.351, 4.969, 1.648], [3.375, 9.186, 2.549], [10.24, 10.253, 7.283], [0.493, 3.402, 9.638], [3.448, 2.356, 4.693], [9.539, 8.61, 5.299], [9.559, 3.537, 5.399], [10.835, 5.883, 9.318], [2.356, 3.419, 2.575], [2.115, 9.821, 0.314], [2.184, 7.209, 10.883], [1.197, 9.969, 4.648], [9.342, 4.725, 0.925], [8.677, 2.222, 0.238], [4.36, 4.454, 3.473], [6.9, 7.513, 0.772], [3.005, 7.294, 6.99], [8.619, 9.401, 0.679], [5.958, 8.711, 5.002], [1.136, 3.512, 4.638], [0.391, 1.771, 6.564], [2.274, 2.196, 0.168], [4.077, 0.382, 1.349], [2.864, 9.945, 6.612], [2.709, 4.76, 0.374], [3.307, 7.451, 4.433], [6.87, 4.556, 7.499], [5.756, 1.994, 5.775], [6.27, 0.084, 7.585], [6.782, 9.113, 9.644], [2.766, 8.946, 9.002], [4.553, 2.94, 1.004], [9.083, 2.884, 2.777], [9.978, 6.198, 4.034], [9.988, 7.658, 7.648], [5.08, 8.766, 7.768], [10.458, 9.676, 2.523], [4.651, 10.928, 4.469], [6.568, 5.602, 10.094], [7.927, 2.199, 7.237], [8.407, 8.116, 3.044], [3.904, 5.868, 9.234], [4.509, 6.588, 0.763], [0.013, 2.609, 1.095], [5.187, 6.316, 6.02], [8.85, 7.385, 10.01], [1.672, 0.234, 2.414], [5.782, 6.592, 3.482], [10.673, 0.973, 3.797], [7.726, 6.697, 5.265], [9.073, 4.091, 8.798], [0.256, 8.527, 9.836]], "Si": [[7.493, 1.505, 10.425], [3.438, 8.782, 7.554], [9.449, 3.167, 1.235], [9.003, 7.386, 4.375], [8.859, 9.495, 2.291], [6.169, 7.172, 4.998], [2.997, 3.342, 1.048], [6.486, 9.533, 8.074], [7.752, 8.434, 10.733], [10.734, 4.396, 8.66], [5.19, 1.529, 1.501], [0.745, 2.151, 10.638], [4.82, 1.527, 4.509], [3.306, 6.08, 10.674], [0.107, 3.211, 5.942], [10.3, 7.4, 9.189], [1.832, 8.66, 10.254], [2.846, 10.383, 1.632], [6.089, 6.128, 0.555], [2.899, 3.825, 4.222], [7.652, 3.377, 8.299], [0.474, 10.616, 3.383], [5.871, 4.929, 3.213], [9.375, 8.958, 6.865], [3.519, 6.477, 5.691], [6.922, 1.125, 6.515]], "Zn": [[9.929, 0.274, 8.886], [8.756, 1.272, 3.894], [0.718, 2.379, 3.004], [4.079, 7.448, 2.655], [3.194, 9.533, 4.65], [1.011, 10.96, 6.351], [5.477, 5.574, 8.335], [9.257, 4.559, 3.633], [7.831, 4.504, 5.802], [6.561, 10.264, 4.176], [8.475, 5.356, 10.418]]}}, "structure_relaxed_by_dft": {"cubic_cell_side_angstrom": 10.955, "positions_angstrom": {"O": [[7.784, 8.97, 7.275], [0.249, 4.335, 7.122], [8.111, 0.388, 9.45], [6.79, 2.744, 9.508], [2.902, 4.981, 5.411], [7.925, 10.661, 2.859], [5.605, 1.829, 3.053], [6.386, 1.068, 0.542], [7.75, 0.397, 5.352], [7.058, 4.29, 4.072], [0.318, 0.751, 9.96], [6.348, 4.945, 1.647], [3.36, 9.152, 2.533], [10.224, 10.221, 7.251], [0.477, 3.37, 9.601], [3.423, 2.337, 4.663], [9.506, 8.589, 5.264], [9.528, 3.492, 5.361], [10.807, 5.862, 9.298], [2.356, 3.425, 2.544], [2.083, 9.836, 0.325], [2.177, 7.223, 10.873], [1.191, 9.888, 4.65], [9.356, 4.711, 0.938], [8.671, 2.238, 0.169], [4.347, 4.441, 3.47], [6.867, 7.49, 0.779], [2.956, 7.288, 6.97], [8.593, 9.377, 0.67], [5.933, 8.682, 5.02], [1.128, 3.502, 4.604], [0.426, 1.765, 6.559], [2.282, 2.178, 0.149], [4.062, 0.407, 1.362], [2.871, 9.947, 6.602], [2.687, 4.748, 0.319], [3.31, 7.42, 4.416], [6.85, 4.57, 7.472], [5.734, 1.99, 5.755], [6.224, 0.083, 7.564], [6.736, 9.079, 9.62], [2.751, 8.948, 8.988], [4.556, 2.954, 0.979], [9.023, 2.844, 2.744], [9.953, 6.158, 4.019], [9.965, 7.625, 7.61], [5.058, 8.713, 7.745], [10.43, 9.635, 2.512], [4.638, 10.889, 4.431], [6.551, 5.585, 10.055], [7.893, 2.205, 7.217], [8.377, 8.07, 3.021], [3.912, 5.931, 9.195], [4.488, 6.547, 0.783], [0.019, 2.553, 1.091], [5.157, 6.296, 6.04], [8.809, 7.362, 9.968], [1.67, 0.251, 2.447], [5.772, 6.56, 3.492], [10.635, 0.957, 3.822], [7.708, 6.672, 5.269], [9.032, 4.083, 8.778], [0.239, 8.515, 9.808]], "Si": [[7.464, 1.495, 10.377], [3.418, 8.766, 7.541], [9.431, 3.14, 1.217], [8.976, 7.349, 4.358], [8.83, 9.459, 2.282], [6.149, 7.141, 5.007], [2.993, 3.343, 1.016], [6.458, 9.499, 8.049], [7.718, 8.408, 10.701], [10.692, 4.379, 8.629], [5.185, 1.544, 1.497], [0.751, 2.115, 10.592], [4.804, 1.524, 4.487], [3.288, 6.089, 10.631], [0.112, 3.19, 5.914], [10.263, 7.377, 9.158], [1.809, 8.667, 10.236], [2.836, 10.369, 1.641], [6.068, 6.1, 0.554], [2.879, 3.814, 4.202], [7.603, 3.381, 8.282], [0.466, 10.563, 3.401], [5.862, 4.9, 3.211], [9.353, 8.931, 6.833], [3.486, 6.457, 5.687], [6.894, 1.12, 6.501]], "Zn": [[9.886, 0.275, 8.843], [8.722, 1.277, 3.907], [0.753, 2.321, 2.978], [4.071, 7.415, 2.634], [3.194, 9.492, 4.638], [1.035, 10.918, 6.346], [5.473, 5.659, 8.254], [9.218, 4.528, 3.593], [7.832, 4.457, 5.795], [6.538, 10.216, 4.162], [8.455, 5.329, 10.404]]}}, "run_times": ["melt and quench on the learned potential PET-MAD-S 1.6 (with VASP's single points, to correct its pressure), 6 runs (98 to 100 atoms): 5,827 to 8,968 s each on 4 vCPUs (AMD EPYC).", "r²SCAN+rVV10 relaxation in VASP, 6 runs (98 to 100 atoms): 526 to 1,661 s each on 16 vCPUs (AMD EPYC, Intel Xeon).", "r²SCAN response to a field in VASP, 4 runs (98 to 100 atoms): 959 to 1,743 s each on 16 vCPUs (AMD EPYC, Intel Xeon).", "r²SCAN+rVV10 force constants in VASP, 4 runs (98 to 100 atoms): 1,171 to 1,593 s each on 16 vCPUs (AMD EPYC, Intel Xeon).", "r²SCAN+rVV10 elastic constants in VASP, 6 runs (98 to 100 atoms): 1,760 to 3,809 s each on 16 vCPUs (AMD EPYC, Intel Xeon).", "HSE06 levels in VASP, 4 runs (98 to 100 atoms): 145 to 299 s each on 16 vCPUs (AMD EPYC, Intel Xeon).", "r²SCAN optical spectrum in VASP, 4 runs (98 to 100 atoms): 578 to 855 s each on 16 vCPUs (AMD EPYC, Intel Xeon).", "r²SCAN response to a field in VASP (again, by damped steps, as the Born charges had missed their sum rule) (100 atoms): 2,779 s on 16 vCPUs (AMD EPYC)."]}